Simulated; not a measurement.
{"formula": "Ba3Sn2", "space_group": "P4_32_12", "property": "point defect", "of": {"defect": "C on Sn's site"}, "method": {"name": "r²SCAN supercell at one k-point, searched from several starting structures in PBEsol, corrected for its size, and set against HSE06's band edges", "program": "VASP 6.6.1, with our DFT code for the band edges and the permittivity, and pydefect 0.10.1 for the correction"}, "notes": ["Charges from +4 to −2 were calculated, in a supercell of 80 atoms whose images lie 13.4 Å apart. There, at one mean-value k-point, away from Γ, VASP relaxed 24 defect structures with PBEsol, and then, with r²SCAN, the best at each charge that the defect held. A relaxation stops, often at its first step in the second functional, once it is predicted to gain under 4 meV more in the first or 8 meV in the second, and that gain is counted. One that runs out of steps may have up to 50 meV left. The size correction (after Kumagai and Oba) uses a static permittivity of 27 to 28 by axis."], "caution": "Some of these results are doubtful; see the notes after them.", "values": {"host_band_gap_eV": 0.75, "stable_charges": [1, 0, -1], "transition_levels": [{"charges": "+1/0", "above_valence_band_eV": 0.36, "below_conduction_band_eV": 0.4}, {"charges": "0/-1", "above_valence_band_eV": 0.59, "below_conduction_band_eV": 0.16}], "formation_energy_with_fermi_level_at_valence_band_top_eV": {"+2": 3.5, "+1": 3.44, "0": 3.79, "-1": 4.39}, "formation_energy_with_fermi_level_in_mid_gap_eV": 3.79, "growth_for_these_energies": {"favours_the_defect": "most", "chemical_potentials_from_elements_at_0_K_eV": {"C": -0.07, "Sn": -1.11}, "in_equilibrium_with": ["solid Ba₂Sn from the Materials Project", "solid BaC₆ from the Materials Project"]}, "unpaired_electrons": {"+1": 1, "0": 0, "-1": 1}, "capture_of_a_carrier": {"charge_before": 1, "captures": "electron", "zero_phonon_line_eV": 0.39, "relaxation_energy_eV": 0.09, "mean_phonon_energy_meV": null, "huang_rhys_factor": null, "classical_barrier_to_nonradiative_capture_eV": null, "emission_peak_if_radiative_eV": 0.31, "emission_width_at_300_K_eV": 0.16}}, "structure": {"cell": {"a": 6.68, "c": 18.021}, "sites": [["Ba", "4a", 0.1765, 0.1765, 0], ["Ba", "8b", 0.0834, 0.3411, 0.386], ["Sn", "8b", 0.0851, 0.1723, 0.7974]], "relaxed_in": "r²SCAN", "starting_structure": "a calculated one from the Materials Project"}, "ground_state": {"method": "r²SCAN", "program": "our DFT code", "energy_above_hull_meV_per_atom": 0, "magnetic_order": "none"}, "notes_on_the_results": {"notes": ["Aligned by the mean electrostatic potential, HSE06's valence-band top lies 0.14 eV below r²SCAN's, and its conduction-band bottom 0.01 eV below r²SCAN's, whose gap is 0.62 eV with the supercell's settings. These values leave out spin–orbit coupling, which narrows the ground state's gap by 0.03 eV. Unless it is said below, a deep level stays put while those edges move, so its depth changes by that edge's shift.", "At a charge of −1 the electron has a wide orbital made of the band's own states, so that electron's energy is counted from the conduction-band bottom, and moves with it from r²SCAN to HSE06.", "At a charge of 0, it has 1 Sn at 2.19 Å and 2 Ba at 2.61 to 2.80 Å, where Sn had 1 Sn at 2.97 Å and 2 Ba at 3.55 Å (of which 1 Ba is now 4.54 Å away), and lies 1.6 Å off the site, and one Sn atom has moved 2.5 Å towards the defect's site. At a charge of −1, with one unpaired electron, it has 1 Sn at 2.19 Å and 2 Ba at 2.60 to 2.80 Å, where Sn had 1 Sn at 2.97 Å and 2 Ba at 3.55 Å (of which 1 Ba is now 4.52 Å away), and lies 1.6 Å off the site, and one Sn atom has moved 2.5 Å towards the defect's site. At a charge of +1, with one unpaired electron and 49% of the atoms' spin on one C, it has 1 Sn at 2.16 Å and 1 Ba at 2.82 Å, where Sn had 1 Sn at 2.97 Å and 2 Ba at 3.55 Å (of which 1 Ba is now 4.54 Å away), and lies 1.5 Å off the site, and one Sn atom has moved 2.4 Å towards the defect's site.", "At a charge of +1 the defect can capture an electron from the conduction-band bottom, which frees 0.39 eV. The atoms then move, by 2.3 amu^½ Å in mass-weighted distance, and give 0.09 eV to phonons, so the emission peaks at 0.31 eV. Of that relaxation, 0.02 eV is the correction for the cell's size, mostly for the ions' polarisation beyond it. The motion and its forces are only those within the cell. They relax too little within the cell for the phonons' energy to be told from noise, but by a classical estimate the band is 0.16 eV wide at half its height at 300 K. As it came, that energy is 22 meV, for a Huang–Rhys factor of 3.9, which is only for information. The two states' parabolas cross 0.28 eV up, which is the classical barrier to capture without light. Any error in HSE06's gap passes into these energies. With so little relaxation the barrier can't be told from noise either. In our tests in GaN, this method's emission peaks were 0.15 to 0.9 eV too low.", "The charge 0 is stable by only 0.12 eV, which is within this method's error, so it may not be stable at all. An electron that might trap itself beside it wasn't sought. Only the nearest neighbours are listed, so longer bonds may be left out.", "The remaining notes are on the crystal's structure and ground state.", "At its size, the gap in r²SCAN is typically 20 to 40% too narrow, by our tests, and can be under half the real one."], "on_the_method": {"known_error": "This sort of defect wasn't checked systematically, but donors' levels deeper than 0.1 eV were 0.4 eV from measured ones on average, and anion vacancies' 0.6 eV; formation energies were 0.5 eV off for Schottky and Frenkel pairs, nearly all in halides, and a like calculation of neutral oxygen vacancies was 0.8 eV off."}}, "run_times": {"this_property": ["Our DFT code, r²SCAN single point (20 atoms, 16 k-points): 16 s on 4 vCPUs (Intel Xeon 6975P-C).", "Our DFT code, r²SCAN single point (20 atoms, 50 k-points): 36 s on 4 vCPUs (Intel Xeon 6975P-C).", "Our DFT code, HSE06 single point with band energies (20 atoms, 16 k-points, bands at 4 k-points): 4.9 min on 32 vCPUs (AMD EPYC).", "Our DFT code, r²SCAN single point with band energies (20 atoms, 36 k-points, bands at 4 k-points): 48 s on 4 vCPUs (Intel Xeon 6975P-C).", "Our DFT code, r²SCAN DFPT Γ-point phonons, permittivity and Born charges with their ground state (20 atoms, 50 k-points, further k-points of its own for the field's response): 5.9 min on 16 vCPUs (AMD EPYC).", "pydefect, finite-size charge corrections, 29 runs: 2 to 4 s each on 4 vCPUs, summing to 63 s.", "Its runs, timed or not, include those on the perfect crystal, and any on an element, but not those behind its hull of competing phases."]}}